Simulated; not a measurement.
{"series": "on several surfaces: first Ti(NMe₂)₄ binds at X–H and loses NMe₂ as HNMe₂; and in this step the grafted group loses NMe₂ as HNMe₂ to another X–H", "what_changes": "the surface", "about": "These values are gathered from the members' own records, and the series may have further members that aren't given here. A pair of members is compared in the methods that have both. The methods disagree on it if two put it in opposite orders, each by more than any stated margin, and it's otherwise too close to tell if one is within that margin. Signs are counted likewise. A percentage is null where the mean size is within the margin. Agreement between methods doesn't show that they're right.", "quantities": [{"quantity": "the barrier from the lowest earlier minimum on the surface to the saddle, in eV", "methods_and_checks": ["Plane-wave PAW DFT on slabs in the DFT code, with no zero-point terms. A learned potential proposed the structures, r²SCAN+rVV10 converged them, and any other method is a single point on those. This sort of step missed our check against measurements. Against 4 measured apparent activation energies, of silanes with silica's OH and of water with Al–CH₃, with zero-point terms added, r²SCAN+rVV10 was off by 0.27 eV on average (31% of their mean size), and too low in 2. On the same structures the error was 0.26 eV (30%) in HSE06-D3(BJ), 0.28 eV (33%) in rev-vdW-DF2, 0.48 eV (56%) in RPBE. Of 5 differences over 0.3 eV between those cases, r²SCAN+rVV10 had the right sign in 3, and was off by 0.45 eV (55%) on average. One reference was measured in supercritical CO₂, and one is our slope through two measured rates. No barrier of a metal precursor, or on a nitride, was checked. As a rough test of energies, one molecule's ligand exchanges in r²SCAN+rVV10 released this share of a whole cycle's measured heat, which includes the film's condensation: 72% for Al₂O₃. RPBE has no dispersion term, so can put a state that dispersion binds, as it does a large adsorbed molecule, far too high. The methods' agreement is therefore also counted without it."], "members": [{"member": "amorphous Ta₂O₅ with 4.7 OH per nm²", "note": "No saddle was found, and the barrier is unknown."}, {"member": "hydroxylated anatase TiO₂(001), with 4.7 terminal OH per nm²", "note": "Its own record lists a doubt. Its step draws two distant sites together, and its energies may be far lower at a closer pair. It counts from a metastable form of the surface, which other members may not.", "r²SCAN+rVV10": 0.06, "HSE06-D3(BJ)": 0.1, "rev-vdW-DF2": 0.07, "RPBE": 0.12}, {"member": "hydroxylated hexagonal La₂O₃(0001), with 10.0 OH per nm²", "note": "Its own record lists a doubt.", "r²SCAN+rVV10": 0.18, "HSE06-D3(BJ)": 0.25, "rev-vdW-DF2": 0.13, "RPBE": 0.18, "ωB97M-V": 0.33}], "agreement": {"margin": 0.03, "all methods but RPBE": {"on_each_member's_sign": {"agree": 2, "disagree": 0}, "on_each_pair's_order": {"agree": 1, "disagree": 0}}, "all methods": {"on_each_member's_sign": {"agree": 2, "disagree": 0}, "on_each_pair's_order": {"agree": 1, "disagree": 0}}, "HSE06-D3(BJ) against r²SCAN+rVV10": {"on_each_member's_sign": {"agree": 2, "disagree": 0}, "on_each_pair's_order": {"agree": 1, "disagree": 0}, "mean_difference": 0.055, "mean_absolute_difference_as_percent_of_the_mean_size": 45.8, "mean_absolute_difference_in_changes_between_members_as_percent_of_their_mean_size": 25.0}, "rev-vdW-DF2 against r²SCAN+rVV10": {"on_each_member's_sign": {"agree": 2, "disagree": 0}, "on_each_pair's_order": {"agree": 1, "disagree": 0}, "mean_difference": -0.02, "mean_absolute_difference_as_percent_of_the_mean_size": 25.0, "mean_absolute_difference_in_changes_between_members_as_percent_of_their_mean_size": 50.0}, "RPBE against r²SCAN+rVV10": {"on_each_member's_sign": {"agree": 2, "disagree": 0}, "on_each_pair's_order": {"agree": 1, "disagree": 0}, "mean_difference": 0.03, "mean_absolute_difference_as_percent_of_the_mean_size": 25.0, "mean_absolute_difference_in_changes_between_members_as_percent_of_their_mean_size": 50.0}}}, {"quantity": "the largest rise on the whole way from the reactants to the products, any desorption included, in eV", "methods_and_checks": ["Plane-wave PAW DFT on slabs in the DFT code, with no zero-point terms. A learned potential proposed the structures, r²SCAN+rVV10 converged them, and any other method is a single point on those. This sort of step missed our check against measurements. Against 4 measured apparent activation energies, of silanes with silica's OH and of water with Al–CH₃, with zero-point terms added, r²SCAN+rVV10 was off by 0.27 eV on average (31% of their mean size), and too low in 2. On the same structures the error was 0.26 eV (30%) in HSE06-D3(BJ), 0.28 eV (33%) in rev-vdW-DF2, 0.48 eV (56%) in RPBE. Of 5 differences over 0.3 eV between those cases, r²SCAN+rVV10 had the right sign in 3, and was off by 0.45 eV (55%) on average. One reference was measured in supercritical CO₂, and one is our slope through two measured rates. No barrier of a metal precursor, or on a nitride, was checked. As a rough test of energies, one molecule's ligand exchanges in r²SCAN+rVV10 released this share of a whole cycle's measured heat, which includes the film's condensation: 72% for Al₂O₃. RPBE has no dispersion term, so can put a state that dispersion binds, as it does a large adsorbed molecule, far too high. The methods' agreement is therefore also counted without it."], "members": [{"member": "amorphous Ta₂O₅ with 4.7 OH per nm²", "note": "No saddle was found, and the barrier is unknown."}, {"member": "hydroxylated anatase TiO₂(001), with 4.7 terminal OH per nm²", "note": "Its own record lists a doubt. Its step draws two distant sites together, and its energies may be far lower at a closer pair. It counts from a metastable form of the surface, which other members may not.", "r²SCAN+rVV10": 0.34, "HSE06-D3(BJ)": 0.23, "rev-vdW-DF2": 0.25, "RPBE": 0.12}, {"member": "hydroxylated hexagonal La₂O₃(0001), with 10.0 OH per nm²", "note": "Its own record lists a doubt.", "r²SCAN+rVV10": 0.18, "HSE06-D3(BJ)": 0.25, "rev-vdW-DF2": 0.13, "RPBE": 0.18, "ωB97M-V": 0.33}], "agreement": {"margin": 0.03, "all methods but RPBE": {"on_each_member's_sign": {"agree": 2, "disagree": 0}, "on_each_pair's_order": {"agree": 0, "disagree": 0, "too_close_to_tell": 1}}, "all methods": {"on_each_member's_sign": {"agree": 2, "disagree": 0}, "on_each_pair's_order": {"agree": 0, "disagree": 1}}, "HSE06-D3(BJ) against r²SCAN+rVV10": {"on_each_member's_sign": {"agree": 2, "disagree": 0}, "on_each_pair's_order": {"agree": 0, "disagree": 0, "too_close_to_tell": 1}, "mean_difference": -0.02, "mean_absolute_difference_as_percent_of_the_mean_size": 34.6, "mean_absolute_difference_in_changes_between_members_as_percent_of_their_mean_size": 112.5}, "rev-vdW-DF2 against r²SCAN+rVV10": {"on_each_member's_sign": {"agree": 2, "disagree": 0}, "on_each_pair's_order": {"agree": 1, "disagree": 0}, "mean_difference": -0.07, "mean_absolute_difference_as_percent_of_the_mean_size": 26.9, "mean_absolute_difference_in_changes_between_members_as_percent_of_their_mean_size": 25.0}, "RPBE against r²SCAN+rVV10": {"on_each_member's_sign": {"agree": 2, "disagree": 0}, "on_each_pair's_order": {"agree": 0, "disagree": 1}, "mean_difference": -0.11, "mean_absolute_difference_as_percent_of_the_mean_size": 42.3, "mean_absolute_difference_in_changes_between_members_as_percent_of_their_mean_size": 137.5}}}, {"quantity": "the reaction energy, in eV", "methods_and_checks": ["Plane-wave PAW DFT on slabs in the DFT code, with no zero-point terms. A learned potential proposed the structures, r²SCAN+rVV10 converged them, and any other method is a single point on those. This sort of step missed our check against measurements. Against 4 measured apparent activation energies, of silanes with silica's OH and of water with Al–CH₃, with zero-point terms added, r²SCAN+rVV10 was off by 0.27 eV on average (31% of their mean size), and too low in 2. On the same structures the error was 0.26 eV (30%) in HSE06-D3(BJ), 0.28 eV (33%) in rev-vdW-DF2, 0.48 eV (56%) in RPBE. Of 5 differences over 0.3 eV between those cases, r²SCAN+rVV10 had the right sign in 3, and was off by 0.45 eV (55%) on average. One reference was measured in supercritical CO₂, and one is our slope through two measured rates. No barrier of a metal precursor, or on a nitride, was checked. As a rough test of energies, one molecule's ligand exchanges in r²SCAN+rVV10 released this share of a whole cycle's measured heat, which includes the film's condensation: 72% for Al₂O₃. RPBE has no dispersion term, so can put a state that dispersion binds, as it does a large adsorbed molecule, far too high. The methods' agreement is therefore also counted without it."], "members": [{"member": "amorphous Ta₂O₅ with 4.7 OH per nm²", "note": "It lies at whichever site of one amorphous patch its own search chose, so a difference from another member can be that of their sites.", "r²SCAN+rVV10": -0.18, "HSE06-D3(BJ)": -0.4, "rev-vdW-DF2": -0.32, "RPBE": -1.54, "ωB97M-V": -0.26}, {"member": "hydroxylated anatase TiO₂(001), with 4.7 terminal OH per nm²", "note": "Its own record lists a doubt. Its step draws two distant sites together, and its energies may be far lower at a closer pair. It counts from a metastable form of the surface, which other members may not. In HSE06-D3(BJ), rev-vdW-DF2 and RPBE another of its products lies lower.", "r²SCAN+rVV10": -0.16, "HSE06-D3(BJ)": 0.09, "rev-vdW-DF2": 0.04, "RPBE": 0.28}, {"member": "hydroxylated hexagonal La₂O₃(0001), with 10.0 OH per nm²", "note": "Its own record lists a doubt.", "r²SCAN+rVV10": 0.06, "HSE06-D3(BJ)": 0.0, "rev-vdW-DF2": -0.07, "RPBE": -1.12, "ωB97M-V": 0.0}], "agreement": {"margin": 0.03, "all methods but RPBE": {"on_each_member's_sign": {"agree": 1, "disagree": 2}, "on_each_pair's_order": {"agree": 1, "disagree": 1, "too_close_to_tell": 1}}, "all methods": {"on_each_member's_sign": {"agree": 1, "disagree": 2}, "on_each_pair's_order": {"agree": 1, "disagree": 1, "too_close_to_tell": 1}}, "HSE06-D3(BJ) against r²SCAN+rVV10": {"on_each_member's_sign": {"agree": 1, "disagree": 1, "too_close_to_tell": 1}, "on_each_pair's_order": {"agree": 1, "disagree": 1, "too_close_to_tell": 1}, "mean_difference": -0.01, "mean_absolute_difference_as_percent_of_the_mean_size": 132.5, "mean_absolute_difference_in_changes_between_members_as_percent_of_their_mean_size": 195.8}, "rev-vdW-DF2 against r²SCAN+rVV10": {"on_each_member's_sign": {"agree": 1, "disagree": 2}, "on_each_pair's_order": {"agree": 1, "disagree": 1, "too_close_to_tell": 1}, "mean_difference": -0.0233, "mean_absolute_difference_as_percent_of_the_mean_size": 117.5, "mean_absolute_difference_in_changes_between_members_as_percent_of_their_mean_size": 141.7}, "ωB97M-V against r²SCAN+rVV10": {"on_each_member's_sign": {"agree": 1, "disagree": 0, "too_close_to_tell": 1}, "on_each_pair's_order": {"agree": 1, "disagree": 0}, "mean_difference": -0.07, "mean_absolute_difference_as_percent_of_the_mean_size": 58.3, "mean_absolute_difference_in_changes_between_members_as_percent_of_their_mean_size": 8.3}, "RPBE against r²SCAN+rVV10": {"on_each_member's_sign": {"agree": 1, "disagree": 2}, "on_each_pair's_order": {"agree": 1, "disagree": 1, "too_close_to_tell": 1}, "mean_difference": -0.7, "mean_absolute_difference_as_percent_of_the_mean_size": 745.0, "mean_absolute_difference_in_changes_between_members_as_percent_of_their_mean_size": 750.0}}}]}